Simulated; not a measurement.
{"formula": "Sr2NiIrZn6", "space_group": "R-3m", "property": "electric field gradients and quadrupole couplings", "method": {"name": "r²SCAN", "program": "our DFT code", "known_error": "These runs use's own PAW data, which differ from the ground state's."}, "notes": ["The gradients are for atoms at rest. Vzz is the tensor's principal value of largest size. A coupling is the size of eQVzz/h, for the isotope's tabulated quadrupole moment Q (Stone, IAEA, INDC(NDS)-0833, 2021).", "Spin–orbit coupling is left out, which can move the gradients at and beside Ir. In our tests it moved some heavy elements' by next to nothing, and Bi's in Bi₂Se₃ by over half."], "caution": "Some of these results are doubtful; see the notes after them.", "values": {"sites": {"Sr": {"Vzz_1e21_V_per_m2": 1.47, "asymmetry": 0.05, "isotope": "87Sr", "quadrupole_coupling_size_MHz": 10.8, "highest_NQR_line_MHz": 1.81}, "Ni": {"Vzz_1e21_V_per_m2": -0.43, "asymmetry": 0.06, "isotope": "61Ni", "quadrupole_coupling_size_MHz": 1.7, "highest_NQR_line_MHz": 0.848}, "Ir": {"Vzz_1e21_V_per_m2": 3.49, "asymmetry": 0.03, "Vzz_axis": "along c", "isotope": "191Ir", "quadrupole_coupling_size_MHz": 68.9, "highest_NQR_line_MHz": 34.4}, "Zn": {"Vzz_1e21_V_per_m2": -12.7, "asymmetry": 0.07, "isotope": "67Zn", "quadrupole_coupling_size_MHz": 37.5, "highest_NQR_line_MHz": 11.2}}}, "structure": {"cell": {"a": 6.363, "c": 17.296}, "sites": [["Sr", "6c", 0, 0, 0.2108], ["Ni", "3a", 0, 0, 0], ["Ir", "3b", 0, 0, 0.5], ["Zn", "18h", 0.1464, 0.8536, 0.6075]], "relaxed_in": "r²SCAN", "starting_structure": "a calculated one from the Alexandria database"}, "ground_state": {"method": "r²SCAN", "program": "our DFT code", "energy_above_hull_meV_per_atom": 5, "magnetic_order": "none"}, "notes_on_the_results": {"notes": ["By Löwdin's projections in our DFT code, Ir's d orbitals hold 8.51 electrons, and dxy + dx²−y² − (dxz + dyz)/2 − dz² is +0.12, with z along the axis of Vzz. These counts move charge from anions to cations, so they compare only between sites with like neighbours, and to about 0.03 electron. A positive imbalance makes Vzz more positive, but uneven p orbitals, which aren't counted, often outweigh it.", "The gradient at Ir is less sure than the known error says.", "The gradient at Ni is less sure than the known error says. In our repeats of gradients over 0.3 × 10²¹ V/m² that passed our other checks, our DFT code's and VASP's sizes differed by over a quarter at 17 of 48 sites of Ni, against 4% of the sites of most other elements.", "At Sr, Ni and Zn, a coarser mesh of k-points may change the gradient by up to a quarter, or by 0.04 × 10²¹ V/m² where it is small.", "The remaining notes are on the crystal's structure and ground state.", "The crystal's relaxation began in space group C2/m with 10 atoms in the primitive cell, and ended within 0.03 Å of the higher symmetry of space group R-3m."]}, "run_times": {"this_property": ["Our DFT code, r²SCAN single point with electric field gradients (10 atoms, 1,960 k-points): 79 s on 16 vCPUs (Intel Xeon).", "Our DFT code, r²SCAN single point with electric field gradients on a coarser k-mesh as a check (10 atoms, 10×10×10 k-mesh): 2.3 min on 4 vCPUs (Intel Xeon).", "Our DFT code, r²SCAN single point (10 atoms, 448 k-points): 22 s on 16 vCPUs (AMD EPYC).", "Together these used 36 vCPU-minutes."]}}